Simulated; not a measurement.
{"property": "formation energy and charge levels of a defect in a 2D semiconductor or insulator", "host": "monolayer h-BN (honeycomb)", "formula": "BN", "defect": "Sn on a site of B beside F on a site of N", "symbol": "Sn_B–F_N", "series": ["Atoms on a site of B, beside F on a site of N, in monolayer h-BN, with what is put in changing", "Monolayers with Sn on the site of a cation beside F on the site of an anion, with the host changing"], "method": "Plane-wave PAW DFT in our DFT code, on a free-standing monolayer that repeats only in its plane, with no symmetry and no vibrations. r²SCAN+rVV10 made 81 rough relaxations in a cell of 50 sites at one k-point, from different sites, remade bonds, random moves and net spins, and from the lowest neutral shapes among 120 relaxations in a learned potential. The search had no starts from the learned potential PET-MAD. In 3,051 other cases its starts gave a neutral form over 0.1 eV (4% of a typical gap) below the other first starts' in 1.0%, and such a form of another defect in 2.4%. That test covered only neutral states. r²SCAN+rVV10 relaxed the lowest few at each charge in the main cell of 162 sites at Γ, and HSE06, which has no dispersion here, relaxed the lowest few of those, and each charge's shape at the next. r²SCAN+rVV10 also tried HSE06's lowest. rev-vdW-DF2 relaxed only r²SCAN+rVV10's lowest, or failing that HSE06's. Each of these three functionals has its own lattice, which is held. Forces were brought under 0.025 eV/Å. The charges from −2 to +2 were tried. The screened hybrid is a single point on HSE06's structure. It is r²SCAN with a share of exact exchange that follows the sheet's calculated screening, from 18% at short range to 100% at long range. Spin–orbit coupling is only in the values that name it, which are single points with any moment along the normal. Each listed charge's lowest state in the main cell was tested by our DFT code's search for lower electronic states. A charged cell is corrected to a lone defect by our own form of the dielectric-slab correction (after Komsa and others, Phys. Rev. X 4, 031044), with r²SCAN+rVV10's static polarisabilities and the far atoms' potentials. The large cell has 288 sites.", "lab_check_and_known_error": "This kind missed its lab check for levels, sites and ionisation energies, and passed it for the type of doping. The levels were measured by tunnelling in Mo and W dichalcogenides on substrates, while these sheets are free, and are themselves uncertain by 0.1 to 0.35 eV. With spin–orbit shifts added, HSE06's one-electron levels missed 21 measured depths by 0.30 eV on average (14% of the gap, against a mark of 10%), mostly by being shallower, and ordered 87% of clearly different pairs rightly. Its charge transition levels missed 12 by 0.29 eV (15%), the screened hybrid's by 0.27 (14%), and both ordered only 55% rightly. HSE06 had the measured type of doping in 24 of 26 cases, and the site, shape or spin in 10 of 14, some of them measured on thicker crystals, and two hosts' ionisation energies missed by 3% on average. Before doubtful measurements were set aside those were 25 of 29, 10 of 15 and, for three hosts, 6%. No formation energy was checked against a measurement. In r²SCAN+rVV10, and mostly in Mo and W dichalcogenides, a cell about twice as large moved formation energies and levels by 0.02 eV on average (under 1% of the mean energy or gap), though a shallow carrier's can move by 0.2. In that functional VASP repeated 49 formation energies to 0.02 eV on average (0.7% of their mean size), and 99 levels to under 0.01 eV (0.3% of the gap). In 59 cases from across this kind, a search with three times the starts found an HSE06 state that was over 0.1 eV lower (4% of a typical gap) at 10 of 195 charges, by up to 0.85 eV, though at none in a Mo or W dichalcogenide.", "definitions": "A defect counts as named while its guests stay near their sites and no other atom leaves its own by most of a bond. Other defects of the same atoms, such as swaps, weren't searched in full. Charge transition levels are thermodynamic, between the lowest shapes and spins found at each charge, and include the weakly screened energy of charging a sheet in vacuum. Of the band gaps, only the screened hybrid's and G₀W₀'s have that energy too, so a level just beyond another method's edge (a negative depth) can be inside a free sheet's gap. The screened hybrid's depths can be a few tenths of an eV too large, as its gap is mostly wider than G₀W₀'s and lacks spin–orbit coupling. A substrate or a dielectric would narrow the gap, and make donors and acceptors shallower. A carrier spreads over the cell if its mean weight on the outer half of the atoms is over 60% of that on all. A charge that is only such a carrier isn't counted, and a method that doesn't hold a charge has no value for its levels. A defect that is positive at mid-gap acts as a donor, and one that is negative as an acceptor, while a neutral one may still be a deep trap. There two charges are given where a level lies within 0.1 eV, and a neutral defect's spread carrier counts as given up. The screening length is 2π times the in-plane polarisability. One-electron levels are Kohn–Sham eigenvalues above that method's valence band, aligned by the far atoms with no charge correction. They're among the ten bands on either side of the last filled one, less those that spread over the cell. Without spin or spin–orbit coupling each holds two electrons. HSE06's solid reservoirs have r²SCAN+rVV10's cells, which are scaled to its own minimum unless they hold layers, chains or molecules. In a limit that is rich in one of the host's elements, the monolayer sets the other's, and no further compound is considered. A method in which the monolayer is unstable against its elements has no such limits. Heights count from the bent sheet, and nearest atoms are in Å from the defect's middle, with z along the normal. Moments are Hirshfeld's. A small v is a vacancy.", "notes": ["The bottom of this sheet's conduction band is a weakly bound state near the vacuum level, so depths from it are less sure.", "Sn_B–F_N(+1) bends or strains the whole cell, so its energy depends on the cell's size.", "Sn_B–F_N(-1) bends or strains the whole cell, so its energy depends on the cell's size.", "At the charge +2, r²SCAN+rVV10 didn't hold a further hole at the defect.", "At the charge -2, r²SCAN+rVV10 didn't hold a further electron at the defect."], "host_values": {"lattice_constants_Å": {"HSE06": [2.495], "r²SCAN+rVV10": [2.499], "rev-vdW-DF2": [2.509]}, "bonds_in_HSE06_Å": {"B–N": [1.44]}, "band_gap_eV": {"HSE06": 5.67, "screened hybrid": 7.72, "r²SCAN+rVV10": 5.21, "rev-vdW-DF2": 4.36, "r²SCAN+rVV10 with spin–orbit coupling": 5.21, "G₀W₀ from r²SCAN, on HSE06's structure": 7.34}, "valence_band_from_the_vacuum_eV": {"HSE06": -6.57, "screened hybrid": -7.85, "r²SCAN+rVV10": -6.04, "rev-vdW-DF2": -5.97, "r²SCAN+rVV10 with spin–orbit coupling": -6.04}, "static_screening_length_in_r²SCAN+rVV10_Å": 8.6, "formation_energy_eV_per_formula_unit": {"HSE06": -2.67, "r²SCAN+rVV10": -2.69, "rev-vdW-DF2": -2.55}}, "formation_energy_when_neutral_eV": {"caution": "Some of these results are doubtful; see the notes after them.", "from α-Sn, F₂ gas, α-B and N₂ gas": {"HSE06": 4.52, "r²SCAN+rVV10": 4.27, "rev-vdW-DF2": 4.19, "r²SCAN+rVV10 in the large cell": 4.27}, "on the two limits": "They are lower bounds, since a guest's own compounds with the host's elements may form first, which can raise them by several eV.", "B-rich, with Sn from α-Sn and F from F₂ gas": {"HSE06": 1.86, "r²SCAN+rVV10": 1.58, "rev-vdW-DF2": 1.64}, "N-rich, with Sn from α-Sn and F from F₂ gas": {"HSE06": 1.86, "r²SCAN+rVV10": 1.58, "rev-vdW-DF2": 1.64}, "notes_on_the_results": {"caution": ["The defect bends or strains the whole cell, so its energies depend on the cell's size, and a substrate would change them."]}}, "energy_to_part_it_into_its_two_neutral_defects_eV": {"HSE06": 3.79, "r²SCAN+rVV10": 3.78, "rev-vdW-DF2": 3.66}, "charge_with_the_Fermi_level_at_mid_gap": {"HSE06": "0", "screened hybrid": "0", "r²SCAN+rVV10": "0", "rev-vdW-DF2": "0"}, "charges_stable_within_the_gap": {"HSE06": [1, 0, -1], "screened hybrid": [1, 0, -1]}, "charge_transition_levels": [{"transition": "(+1/0)", "from_the_vacuum_eV": {"HSE06": -5.25, "screened hybrid": -5.33, "r²SCAN+rVV10": -5.27, "rev-vdW-DF2": -5.34, "r²SCAN+rVV10 with spin–orbit coupling": -5.28, "r²SCAN+rVV10 in the large cell": -5.28}, "above_the_valence_band_eV": {"HSE06": 1.31, "screened hybrid": 2.52, "r²SCAN+rVV10": 0.77, "rev-vdW-DF2": 0.64, "r²SCAN+rVV10 with spin–orbit coupling": 0.77, "r²SCAN+rVV10 in the large cell": 0.76}, "below_the_conduction_band_eV": {"HSE06": 4.35, "screened hybrid": 5.2, "r²SCAN+rVV10": 4.44, "rev-vdW-DF2": 3.73, "r²SCAN+rVV10 with spin–orbit coupling": 4.44, "r²SCAN+rVV10 in the large cell": 4.45}}, {"transition": "(0/-1)", "from_the_vacuum_eV": {"HSE06": -2.91, "screened hybrid": -2.9, "r²SCAN+rVV10": -2.89, "rev-vdW-DF2": -3.21, "r²SCAN+rVV10 with spin–orbit coupling": -2.89, "r²SCAN+rVV10 in the large cell": -2.89}, "above_the_valence_band_eV": {"HSE06": 3.65, "screened hybrid": 4.95, "r²SCAN+rVV10": 3.15, "rev-vdW-DF2": 2.77, "r²SCAN+rVV10 with spin–orbit coupling": 3.15, "r²SCAN+rVV10 in the large cell": 3.15}, "below_the_conduction_band_eV": {"HSE06": 2.01, "screened hybrid": 2.77, "r²SCAN+rVV10": 2.06, "rev-vdW-DF2": 1.6, "r²SCAN+rVV10 with spin–orbit coupling": 2.06, "r²SCAN+rVV10 in the large cell": 2.06}}], "agreement_of_the_methods": "HSE06, r²SCAN+rVV10 and rev-vdW-DF2 agree on the sign of the formation energy from the elements, and span 0.33 eV, or 7% of the largest. HSE06, screened hybrid, r²SCAN+rVV10 and rev-vdW-DF2 agree on its charge at mid-gap. From the vacuum, the 4 functionals' (+1/0) levels span 0.09 eV, or 2% of HSE06's gap. From the vacuum, the 4 functionals' (0/-1) levels span 0.32 eV, or 6% of HSE06's gap.", "states": [{"charge": 1, "method": "HSE06", "net_spin_μB": 0, "structure": "One Sn lies 1.70 Å along the normal and 0.09 Å sideways from a site of B, with 2 N at 2.06 Å. One F lies 0.17 Å along the normal and 0.12 Å sideways from a site of N, with 2 B at 1.52 Å. The two sites are 1.44 Å apart. The sheet bends by 0.7 Å across the cell. The Sn and the F are 2.72 Å apart.", "Bader_charges_e": ["Sn +1.27", "F -0.88"], "one_electron_levels_in_the_gap_eV": {"HSE06": ["3.03: empty, 65% on Sn, 15% on N, 13% on B, 8% on F", "4.82: empty, 72% on B, 22% on N, 5% on F", "4.91: empty, 40% on B, 32% on Sn, 26% on N", "5.32: empty, 55% on B, 27% on N, 16% on Sn", "5.45: empty, 47% on B, 38% on N, 9% on F, 5% on Sn"], "r²SCAN+rVV10 with spin–orbit coupling": ["2.27 (×2): empty", "4.05 (×2): empty", "4.18 (×2): empty", "4.64 (×2): empty", "4.86 (×2): empty", "4.99 (×2): empty", "5.02 (×2): empty"]}, "charge_correction_eV": 0.92, "nearest_atoms": ["Sn 0.00 -0.58 2.35", "F 0.00 1.07 0.19", "B 1.36 1.75 0.25", "B -1.36 1.75 0.24", "N -1.40 -1.27 1.00", "N 1.40 -1.27 1.00", "N -1.25 3.13 0.12", "N 1.25 3.13 0.13", "N 2.48 0.94 0.41", "N -2.48 0.94 0.39", "B -2.53 -0.55 0.57", "B 2.53 -0.55 0.58", "B -1.28 -2.67 0.68", "B 1.29 -2.67 0.68", "B 0.00 3.86 0.08", "N 0.00 -3.37 0.69"], "next_states_found": [{"higher_by_eV": {"HSE06": 0.4}, "net_spin_μB": 0, "structure": "One Sn lies 0.70 Å along the normal and 0.53 Å sideways from a site of B, with 2 N at 1.96 Å and 1 B at 2.28 Å. One F lies 1.37 Å along the normal and 0.43 Å sideways from a site of N, with 1 B at 1.37 Å. From it, that site's other neighbours are 1 B at 2.78 Å. The two sites are 1.44 Å apart. The sheet bends by 0.9 Å across the cell. The Sn and the F are 2.61 Å apart."}]}, {"charge": 0, "method": "HSE06", "net_spin_μB": 1, "structure": "One Sn lies 1.21 Å along the normal and 0.53 Å sideways from a site of B, with 2 N at 2.04 and 2.06 Å and 1 B at 2.38 Å. One F lies 1.45 Å along the normal and 0.49 Å sideways from a site of N, with 1 B at 1.34 Å. From it, that site's other neighbours are 1 B at 2.72 Å. The two sites are 1.44 Å apart. The sheet bends by 0.9 Å across the cell. The Sn and the F are 3.17 Å apart.", "largest_moments_μB": ["Sn 0.56", "B 0.20", "N 0.06"], "Bader_charges_e": ["Sn +1.13", "F -0.87"], "one_electron_levels_in_the_gap_eV": {"HSE06": ["1.25: up, filled, 47% on Sn, 28% on B, 24% on N", "5.21: up, empty, 48% on B, 26% on N, 23% on Sn", "5.60: up, empty, 56% on B, 26% on N, 15% on Sn", "3.19: down, empty, 52% on Sn, 29% on B, 16% on N", "5.38: down, empty, 50% on B, 26% on N, 21% on Sn"], "r²SCAN+rVV10 with spin–orbit coupling": ["1.04: filled", "2.50: empty", "4.45: empty", "4.64: empty", "4.82: empty", "5.04: empty"]}, "nearest_atoms": ["Sn 0.00 -0.41 1.37", "F 0.28 0.79 -1.55", "B 1.23 1.32 -0.77", "N 1.22 -1.58 0.19", "B -1.46 1.26 0.49", "N -1.53 -1.68 0.91", "N 2.39 0.53 -0.45", "N 1.12 2.69 -0.35", "N -1.37 2.65 0.20", "B 1.13 -3.02 0.22", "B 2.40 -0.92 -0.24", "B -1.41 -3.06 0.58", "N -2.68 0.52 0.52", "B -2.71 -0.95 0.62", "B -0.13 3.37 -0.07", "N -0.13 -3.74 0.43"]}, {"charge": -1, "method": "HSE06", "net_spin_μB": 0, "structure": "One Sn lies 1.45 Å along the normal and 0.54 Å sideways from a site of B, with 2 N at 2.12 and 2.17 Å and 1 B at 2.42 Å. One F lies 1.59 Å along the normal and 0.64 Å sideways from a site of N, with 1 B at 1.34 Å. From it, that site's other neighbours are 1 B at 2.79 Å. The two sites are 1.44 Å apart. The sheet bends by 0.8 Å across the cell. The Sn and the F are 3.55 Å apart.", "Bader_charges_e": ["Sn +0.84", "F -0.88"], "one_electron_levels_in_the_gap_eV": {"HSE06": ["0.15: filled, 85% on N, 13% on B", "0.43: filled, 57% on N, 25% on B, 18% on Sn", "0.53: filled, 73% on N, 15% on Sn, 12% on B", "0.93: filled, 80% on N, 17% on B", "2.85: filled, 49% on Sn, 32% on B, 17% on N"], "r²SCAN+rVV10 with spin–orbit coupling": ["0.03 (×2): filled", "0.17 (×2): filled", "0.39 (×2): filled", "0.55 (×2): filled", "0.99 (×2): filled", "2.60 (×2): filled"]}, "charge_correction_eV": 0.96, "nearest_atoms": ["Sn -0.02 -0.42 1.62", "F 0.37 0.84 -1.68", "B 1.15 1.28 -0.68", "B -1.40 1.18 0.44", "N 1.15 -1.60 0.24", "N -1.57 -1.68 0.91", "N 2.33 0.51 -0.33", "N 1.08 2.67 -0.28", "B 1.08 -3.01 0.26", "N -1.40 2.62 0.18", "B 2.33 -0.94 -0.15", "N -2.68 0.50 0.43", "B -1.45 -3.05 0.60", "B -2.71 -0.96 0.55", "B -0.17 3.35 -0.04", "N -0.17 -3.77 0.47"]}], "lowest_neutral_shapes_of_the_search": [{"method": "r²SCAN+rVV10, roughly, in the small cell", "above_the_lowest_eV": 0.0, "net_spin_μB": 1, "structure": "One Sn lies 1.22 Å along the normal and 0.51 Å sideways from a site of B, with 2 N at 2.05 and 2.08 Å and 1 B at 2.41 Å. One F lies 1.40 Å along the normal and 0.51 Å sideways from a site of N, with 1 B at 1.35 Å. From it, that site's other neighbours are 1 B at 2.67 Å. The two sites are 1.44 Å apart. The sheet bends by 0.7 Å across the cell. The Sn and the F are 3.14 Å apart."}, {"method": "r²SCAN+rVV10, roughly, in the small cell", "above_the_lowest_eV": 1.62, "net_spin_μB": 1, "structure": "One Sn lies 0.88 Å along the normal and 0.56 Å sideways from a site of B, with 1 F at 1.94 Å, 2 N at 2.04 Å and 2 B at 2.29 and 2.35 Å. One F lies 2.82 Å from the sheet's middle plane, leaning from its nearest atom, with 1 Sn at 1.94 Å. A site of N is empty, and around it B–B is 2.91 Å, against 2.50 Å in the perfect sheet. The two sites are 1.44 Å apart. The sheet bends by 0.6 Å across the cell. The Sn and the F are 1.93 Å apart."}], "run_times": ["r²SCAN+rVV10 single point in our DFT code (50 atoms): 9 s on 4 vCPUs (AMD EPYC).", "r²SCAN+rVV10 rough relaxations of the search, up to eight in turn, in our DFT code, 16 runs (50 atoms): 72 to 5,600 s each on 4 vCPUs (AMD EPYC 9755).", "relaxations with a learned potential, and not DFT (50 atoms): 11 s on one shared H100.", "r²SCAN+rVV10 single point in our DFT code, 5 runs (162 atoms): 28 to 149 s each on 16 vCPUs (AMD EPYC, AMD EPYC 9755).", "r²SCAN+rVV10 relaxation in our DFT code, 6 runs (162 atoms): 190 to 1,488 s each on 16 vCPUs (AMD EPYC 9755, Intel Xeon 6975P-C).", "HSE06 single point in our DFT code (162 atoms): 16 s on one H200.", "HSE06 relaxation in our DFT code, 7 runs (162 atoms): 16 to 69 s each on one H100.", "HSE06 search for a lower electronic state in our DFT code, 3 runs (162 atoms): 34 to 38 s each on one H100.", "r²SCAN+rVV10 search for a lower electronic state in our DFT code, 3 runs (162 atoms): 204 to 284 s each on 16 vCPUs (AMD EPYC 9755).", "screened hybrid single point in our DFT code (162 atoms): 33 s on one H200.", "screened hybrid single point with a search for a lower electronic state in our DFT code, 3 runs (162 atoms): 36 to 103 s each on one H100.", "rev-vdW-DF2 single point in our DFT code (162 atoms): 27 s on 16 vCPUs (AMD EPYC).", "rev-vdW-DF2 relaxation with a search for a lower electronic state in our DFT code, 3 runs (162 atoms): 191 to 519 s each on 16 vCPUs (AMD EPYC 9755).", "r²SCAN+rVV10 spin–orbit single point in our DFT code (162 atoms): 14 s on one H200.", "r²SCAN+rVV10 spin–orbit single point with a search for a lower electronic state in our DFT code, 3 runs (162 atoms): 12 to 24 s each on one H100.", "r²SCAN+rVV10 single point in our DFT code (288 atoms): 11 s on one H200.", "r²SCAN+rVV10 relaxation in our DFT code, 3 runs (288 atoms): 17 to 65 s each on one H100."]}